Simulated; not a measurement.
{"pair": "Na–Pb", "atomic_numbers": [11, 82], "series": ["Short-range repulsion between Na and another atom", "Short-range repulsion between Pb and another atom"], "about": "The energy of two neutral atoms as they're pushed together, over that of the separate atoms in the same method. It sets how an ion scatters and slows in plasma etching, sputtering and implantation. Each value is that of the lowest electronic state found with the nuclei at rest. A real collision can be too fast to stay in that state, and can eject electrons, and in a solid the neighbours change the last few eV.", "method": "All-electron calculations in PySCF, spin-unrestricted, with scalar relativity (spin-free X2C), Gaussian nuclei, density fitting and no spin–orbit coupling. The basis is Dyall's uncontracted all-electron triple-zeta one, to which we added even-tempered diffuse functions, and d and f functions in its gaps. It has no counterpoise correction. Of the functionals, r²SCAN is the main one, and only ωB97M-V has a term for dispersion.", "search": "At each distance r²SCAN searched the spins and the numbers of filled σ, π, δ and φ orbitals, in the like double-zeta basis, with real orbitals and the symmetry C2v. It moved one electron at a time, tried the neighbouring distances' configurations and orbitals, and tried opposite spins on the two atoms. The other methods ranked up to twelve of its configurations within 2 eV of its lowest, in that basis. Its own lowest few and each of theirs were then run in the triple-zeta basis, where each method gives its lowest. They all start from r²SCAN's orbitals, so they can miss a state that it puts higher or lacks, as where Hartree–Fock would part the two spins further, or slide into another of the same symmetry. No solution's stability was tested, so one may be a saddle point, and too high. For each free atom, up to eight within 2 eV were run in every method. A d-block atom was also run from every high-spin filling of its s and d orbitals, and of their hybrids. Under about 100 eV, Hartree–Fock then made a like search of its own for the pair, and gives the lower of its two results. MP2 and CCSD(T) weren't run on that search's states.", "correlated_methods": "CCSD(T) is unrestricted MP2 in the triple-zeta basis, plus the difference between CCSD(T) and MP2 in the double-zeta one, without its highest empty orbitals. For the pair it's the lowest over the configurations that are lowest in r²SCAN, ωB97M-V or MP2. A run with an amplitude over 0.6 has broken down, and isn't counted, for the pair or for an atom. CCSD(T) also needs the same Hartree–Fock determinant in both bases. So under 100 eV it isn't given where a jump in the difference between their MP2 correlation energies suggests otherwise, as at about 0.2% of points. MP2 and CCSD(T) correlate the outer 29 of the 93 electrons, and are given only at distances where a gap still lies between those and the rest. In MP2 tests of four heavy pairs that freeze shallow shells, that raised the repulsion by up to 4% at 20 to 110 eV, and by up to 16% at a few eV.", "formulas": "ZBL, Kr–C and Molière aren't calculations of this pair. They're the general screened Coulomb formulas that simulators of sputtering and implantation use, with the last two on Firsov's screening length, as in SDTrimSP's manual (Mutzke et al., report IPP 2019-02).", "numerical_checks": "A sample of 89 pairs was searched again, about twice as widely. Atoms with open d shells are the hardest to search, and there is one such atom in 39 of those pairs, and two in 14. Of the sample's 1845 distances, the second search was over 0.05 eV lower at 5 (at worst by 0.08 eV, for Mg–La at 2.2 Å, or 4% of its energy of 2.11 eV), and the first at 4 (at worst by 0.12 eV, for Br–Zr at 2 Å, or 7.1% of its energy of -1.67 eV). At 24 test geometries of 12 pairs, a much finer grid, exact integrals on the same density, and dropping fewer nearly dependent functions each moved r²SCAN's repulsion by at most 0.004 eV, and at most 0.7%.", "lab_check": "This sort of pair hasn't been checked against measurements, which we have only for pairs of noble gases. Pairs of noble gases missed our check against 26 curves of 14 pairs, which were fitted to the scattering of fast beams between 1954 and 1974, and mostly come from one review (Leonas, Sov. Phys. Usp. 15, 266 (1973)). At the middles of those curves, from 0.4 to 78 eV, r²SCAN's closest approach is off by a mean 5.4% (the mark was 5%, the signed mean is +3.7% and the worst 13%), CCSD(T)'s by 5.4% and the ZBL formula's by 9.7%. In its changes between pairs, of a mean 0.61 Å, r²SCAN is off by 21% (the mark was a third), with the right sign in 219 of the 222 over 0.1 Å.", "doubts": ["All the methods lack spin–orbit coupling, which is strong in Pb. In rough tests of six pairs with W, Pt, Pb or Bi (smeared r²SCAN without spin, in the double-zeta basis), it raised the repulsion by 8 to 48% at 2 to 5 eV, and moved it by up to 5% near 35 eV, and by at most 0.6% over 200 eV. So the last few eV are probably too low, and the free atom's spin needn't be the real one's."], "free_atoms_in_r²SCAN": {"Na": {"spin": 1, "highest_filled_level_eV": -3.11}, "Pb": {"spin": 2, "highest_filled_level_eV": -4.2}}, "energies_eV": [{"distance_Å": 0.25, "r²SCAN": 8608.7, "LDA": 8594.0, "PBE0": 8606.0, "ωB97M-V": 8608.9, "Hartree–Fock": 8617.8, "ZBL": 9219.3, "Kr–C": 8557.4, "Molière": 8652.8}, {"distance_Å": 0.3, "r²SCAN": 5539.1, "LDA": 5526.8, "PBE0": 5537.0, "ωB97M-V": 5539.2, "Hartree–Fock": 5546.8, "ZBL": 5960.8, "Kr–C": 5526.5, "Molière": 5813.4}, {"distance_Å": 0.35, "r²SCAN": 3745.9, "LDA": 3734.8, "PBE0": 3744.1, "ωB97M-V": 3746.2, "Hartree–Fock": 3753.1, "MP2": 3746.8, "CCSD(T)": 3747.7, "ZBL": 4024.0, "Kr–C": 3719.0, "Molière": 4085.2}, {"distance_Å": 0.4, "r²SCAN": 2629.3, "LDA": 2619.4, "PBE0": 2627.6, "ωB97M-V": 2629.5, "Hartree–Fock": 2635.7, "MP2": 2630.6, "CCSD(T)": 2631.2, "ZBL": 2809.7, "Kr–C": 2583.1, "Molière": 2961.9}, {"distance_Å": 0.45, "r²SCAN": 1888.2, "LDA": 1879.4, "PBE0": 1886.8, "ωB97M-V": 1888.6, "Hartree–Fock": 1894.3, "MP2": 1889.8, "CCSD(T)": 1890.3, "ZBL": 2015.7, "Kr–C": 1840.4, "Molière": 2196.0}, {"distance_Å": 0.5, "r²SCAN": 1377.6, "LDA": 1370.0, "PBE0": 1376.5, "ωB97M-V": 1378.1, "Hartree–Fock": 1382.9, "MP2": 1379.1, "CCSD(T)": 1379.5, "ZBL": 1478.5, "Kr–C": 1339.3, "Molière": 1655.2}, {"distance_Å": 0.6, "r²SCAN": 769.9, "LDA": 764.0, "PBE0": 769.0, "ωB97M-V": 770.2, "Hartree–Fock": 773.9, "MP2": 770.9, "CCSD(T)": 771.1, "ZBL": 837.8, "Kr–C": 746.3, "Molière": 973.5}, {"distance_Å": 0.7, "r²SCAN": 459.1, "LDA": 454.3, "PBE0": 458.4, "ωB97M-V": 459.3, "Hartree–Fock": 462.5, "MP2": 459.9, "CCSD(T)": 460.0, "ZBL": 500.2, "Kr–C": 438.3, "Molière": 591.2}, {"distance_Å": 0.8, "r²SCAN": 288.6, "LDA": 284.4, "PBE0": 288.0, "ωB97M-V": 288.8, "Hartree–Fock": 291.9, "MP2": 289.3, "CCSD(T)": 289.3, "ZBL": 310.5, "Kr–C": 267.6, "Molière": 367.0}, {"distance_Å": 0.9, "r²SCAN": 186.8, "LDA": 183.3, "PBE0": 186.4, "ωB97M-V": 187.0, "Hartree–Fock": 190.0, "MP2": 187.3, "CCSD(T)": 187.4, "ZBL": 198.6, "Kr–C": 168.2, "Molière": 231.5}, {"distance_Å": 1.0, "r²SCAN": 120.8, "LDA": 117.8, "PBE0": 120.5, "ωB97M-V": 120.8, "Hartree–Fock": 123.1, "MP2": 120.9, "CCSD(T)": 121.0, "ZBL": 130.2, "Kr–C": 108.0, "Molière": 147.9}, {"distance_Å": 1.1, "r²SCAN": 77.76, "LDA": 75.73, "PBE0": 77.73, "ωB97M-V": 78.02, "Hartree–Fock": 79.5, "MP2": 77.76, "CCSD(T)": 77.92, "ZBL": 87.24, "Kr–C": 70.56, "Molière": 95.47}, {"distance_Å": 1.2, "r²SCAN": 50.69, "LDA": 49.17, "PBE0": 50.76, "ωB97M-V": 51.0, "Hartree–Fock": 52.09, "MP2": 50.64, "CCSD(T)": 50.77, "ZBL": 59.54, "Kr–C": 46.67, "Molière": 62.13}, {"distance_Å": 1.3, "r²SCAN": 33.57, "LDA": 32.37, "PBE0": 33.7, "ωB97M-V": 33.88, "Hartree–Fock": 34.79, "MP2": 33.52, "CCSD(T)": 33.63, "ZBL": 41.32, "Kr–C": 31.17, "Molière": 40.72}, {"distance_Å": 1.4, "r²SCAN": 22.57, "LDA": 21.59, "PBE0": 22.75, "ωB97M-V": 22.88, "Hartree–Fock": 23.71, "MP2": 22.54, "CCSD(T)": 22.65, "ZBL": 29.13, "Kr–C": 20.99, "Molière": 26.84}, {"distance_Å": 1.5, "r²SCAN": 15.35, "LDA": 14.53, "PBE0": 15.55, "ωB97M-V": 15.66, "Hartree–Fock": 16.45, "MP2": 15.34, "CCSD(T)": 15.45, "ZBL": 20.83, "Kr–C": 14.22, "Molière": 17.79}, {"distance_Å": 1.6, "r²SCAN": 10.48, "LDA": 9.784, "PBE0": 10.69, "ωB97M-V": 10.79, "Hartree–Fock": 11.55, "MP2": 10.48, "CCSD(T)": 10.61, "ZBL": 15.09, "Kr–C": 9.691, "Molière": 11.84}, {"distance_Å": 1.8, "r²SCAN": 4.728, "LDA": 4.225, "PBE0": 4.938, "ωB97M-V": 5.024, "Hartree–Fock": 5.727, "MP2": 4.755, "CCSD(T)": 4.882, "ZBL": 8.203, "Kr–C": 4.557, "Molière": 5.305}, {"distance_Å": 2.0, "r²SCAN": 1.765, "LDA": 1.403, "PBE0": 1.961, "ωB97M-V": 2.033, "Hartree–Fock": 2.645, "MP2": 1.81, "CCSD(T)": 1.924, "ZBL": 4.637, "Kr–C": 2.172, "Molière": 2.407}, {"distance_Å": 2.2, "r²SCAN": 0.183, "LDA": -0.07, "PBE0": 0.367, "ωB97M-V": 0.432, "Hartree–Fock": 0.945, "MP2": 0.245, "CCSD(T)": 0.342, "ZBL": 2.705, "Kr–C": 1.046, "Molière": 1.103}, {"distance_Å": 2.4, "r²SCAN": -0.649, "LDA": -0.823, "PBE0": -0.471, "ωB97M-V": -0.405, "Hartree–Fock": 0.021, "MP2": -0.572, "CCSD(T)": -0.49, "ZBL": 1.617, "Kr–C": 0.508, "Molière": 0.51}, {"distance_Å": 2.6, "r²SCAN": -1.055, "LDA": -1.175, "PBE0": -0.882, "ωB97M-V": -0.808, "Hartree–Fock": -0.45, "MP2": -0.967, "CCSD(T)": -0.896, "ZBL": 0.985, "Kr–C": 0.249, "Molière": 0.237}], "closest_approach": {"about": "The turning point of a head-on collision with that energy in the centre-of-mass frame, by interpolating each method's energies.", "values": [{"energy_eV": 1, "distance_Å": {"r²SCAN": 2.081, "LDA": 2.043, "PBE0": 2.105, "ωB97M-V": 2.114, "Hartree–Fock": 2.191, "MP2": 2.088, "CCSD(T)": 2.101, "ZBL": 2.594, "Kr–C": 2.212, "Molière": 2.225}, "formulas'_errors_in_%_of_r²SCAN's_distance": {"ZBL": 24.6, "Kr–C": 6.3, "Molière": 6.9}, "of_the_methods_but_Hartree–Fock": {"spread_in_%_of_r²SCAN's_distance": 3.4, "against_ZBL": "all stop the atoms closer together"}}, {"energy_eV": 3, "distance_Å": {"r²SCAN": 1.901, "LDA": 1.871, "PBE0": 1.915, "ωB97M-V": 1.921, "Hartree–Fock": 1.97, "MP2": 1.903, "CCSD(T)": 1.912, "ZBL": 2.161, "Kr–C": 1.912, "Molière": 1.944}, "formulas'_errors_in_%_of_r²SCAN's_distance": {"ZBL": 13.7, "Kr–C": 0.6, "Molière": 2.3}, "of_the_methods_but_Hartree–Fock": {"spread_in_%_of_r²SCAN's_distance": 2.6, "against_ZBL": "all stop the atoms closer together"}}, {"energy_eV": 10, "distance_Å": {"r²SCAN": 1.612, "LDA": 1.595, "PBE0": 1.618, "ωB97M-V": 1.62, "Hartree–Fock": 1.641, "MP2": 1.612, "CCSD(T)": 1.616, "ZBL": 1.733, "Kr–C": 1.592, "Molière": 1.642}, "formulas'_errors_in_%_of_r²SCAN's_distance": {"ZBL": 7.5, "Kr–C": -1.3, "Molière": 1.8}, "of_the_methods_but_Hartree–Fock": {"spread_in_%_of_r²SCAN's_distance": 1.6, "against_ZBL": "all stop the atoms closer together"}}, {"energy_eV": 30, "distance_Å": {"r²SCAN": 1.328, "LDA": 1.319, "PBE0": 1.329, "ωB97M-V": 1.331, "Hartree–Fock": 1.338, "MP2": 1.328, "CCSD(T)": 1.329, "ZBL": 1.391, "Kr–C": 1.31, "Molière": 1.373}, "formulas'_errors_in_%_of_r²SCAN's_distance": {"ZBL": 4.8, "Kr–C": -1.4, "Molière": 3.4}, "of_the_methods_but_Hartree–Fock": {"spread_in_%_of_r²SCAN's_distance": 0.9, "against_ZBL": "all stop the atoms closer together"}}, {"energy_eV": 100, "distance_Å": {"r²SCAN": 1.043, "LDA": 1.037, "PBE0": 1.042, "ωB97M-V": 1.043, "Hartree–Fock": 1.047, "MP2": 1.043, "CCSD(T)": 1.043, "ZBL": 1.065, "Kr–C": 1.018, "Molière": 1.089}, "formulas'_errors_in_%_of_r²SCAN's_distance": {"ZBL": 2.2, "Kr–C": -2.4, "Molière": 4.5}, "of_the_methods_but_Hartree–Fock": {"spread_in_%_of_r²SCAN's_distance": 0.6, "against_ZBL": "all stop the atoms closer together"}}, {"energy_eV": 300, "distance_Å": {"r²SCAN": 0.791, "LDA": 0.788, "PBE0": 0.791, "ωB97M-V": 0.791, "Hartree–Fock": 0.794, "MP2": 0.792, "CCSD(T)": 0.792, "ZBL": 0.807, "Kr–C": 0.776, "Molière": 0.843}, "formulas'_errors_in_%_of_r²SCAN's_distance": {"ZBL": 2.0, "Kr–C": -1.9, "Molière": 6.6}, "of_the_methods_but_Hartree–Fock": {"spread_in_%_of_r²SCAN's_distance": 0.5, "against_ZBL": "all stop the atoms closer together"}}, {"energy_eV": 1000, "distance_Å": {"r²SCAN": 0.554, "LDA": 0.552, "PBE0": 0.553, "ωB97M-V": 0.554, "Hartree–Fock": 0.554, "MP2": 0.554, "CCSD(T)": 0.554, "ZBL": 0.568, "Kr–C": 0.549, "Molière": 0.595}, "formulas'_errors_in_%_of_r²SCAN's_distance": {"ZBL": 2.6, "Kr–C": -0.9, "Molière": 7.5}, "of_the_methods_but_Hartree–Fock": {"spread_in_%_of_r²SCAN's_distance": 0.2, "against_ZBL": "all stop the atoms closer together"}}, {"energy_eV": 3000, "distance_Å": {"r²SCAN": 0.3809, "LDA": 0.3804, "PBE0": 0.3808, "ωB97M-V": 0.3809, "Hartree–Fock": 0.3812, "MP2": 0.381, "CCSD(T)": 0.381, "ZBL": 0.3906, "Kr–C": 0.379, "Molière": 0.3979}, "formulas'_errors_in_%_of_r²SCAN's_distance": {"ZBL": 2.5, "Kr–C": -0.5, "Molière": 4.5}, "of_the_methods_but_Hartree–Fock": {"spread_in_%_of_r²SCAN's_distance": 0.2, "against_ZBL": "all stop the atoms closer together"}}]}, "momentum_transfer_cross_section": {"about": "The classical scattering integral of 1 − cos θ over the impact area, at that energy in the centre-of-mass frame, by our own quadrature. A calculated curve counts only where it's positive, so the pair's attraction is left out. The nuclear stopping is the energy that the moving atom loses to one at rest, integrated over the impact area, and so is that area times half its loss in a head-on collision. It's for the elements' mean masses, and leaves out electronic stopping.", "values": [{"energy_eV": 100, "area_Å²": {"r²SCAN": 3.97, "LDA": 3.93, "PBE0": 3.97, "ωB97M-V": 3.98, "Hartree–Fock": 4.0, "MP2": 3.97, "CCSD(T)": 3.97, "ZBL": 4.2, "Kr–C": 3.81, "Molière": 4.3}, "formulas'_errors_in_%_of_r²SCAN's_area": {"ZBL": 5.6, "Kr–C": -4.1, "Molière": 8.3}, "nuclear_stopping": {"Na on Pb": {"energy_in_the_laboratory_eV": 111, "eV_Å²": {"r²SCAN": 79.4, "ZBL": 83.8}}, "Pb on Na": {"energy_in_the_laboratory_eV": 1001, "eV_Å²": {"r²SCAN": 715.0, "ZBL": 755.0}}}}, {"energy_eV": 300, "area_Å²": {"r²SCAN": 2.41, "LDA": 2.38, "PBE0": 2.4, "ωB97M-V": 2.41, "Hartree–Fock": 2.42, "MP2": 2.41, "CCSD(T)": 2.41, "ZBL": 2.48, "Kr–C": 2.29, "Molière": 2.68}, "formulas'_errors_in_%_of_r²SCAN's_area": {"ZBL": 3.1, "Kr–C": -4.9, "Molière": 11.1}, "nuclear_stopping": {"Na on Pb": {"energy_in_the_laboratory_eV": 333, "eV_Å²": {"r²SCAN": 144.0, "ZBL": 149.0}}, "Pb on Na": {"energy_in_the_laboratory_eV": 3004, "eV_Å²": {"r²SCAN": 1300.0, "ZBL": 1340.0}}}}, {"energy_eV": 1000, "area_Å²": {"r²SCAN": 1.22, "LDA": 1.21, "PBE0": 1.22, "ωB97M-V": 1.22, "Hartree–Fock": 1.22, "MP2": 1.22, "CCSD(T)": 1.22, "ZBL": 1.28, "Kr–C": 1.19, "Molière": 1.41}, "formulas'_errors_in_%_of_r²SCAN's_area": {"ZBL": 4.8, "Kr–C": -2.4, "Molière": 15.7}, "nuclear_stopping": {"Na on Pb": {"energy_in_the_laboratory_eV": 1111, "eV_Å²": {"r²SCAN": 244.0, "ZBL": 255.0}}, "Pb on Na": {"energy_in_the_laboratory_eV": 10013, "eV_Å²": {"r²SCAN": 2200.0, "ZBL": 2300.0}}}}, {"energy_eV": 3000, "area_Å²": {"r²SCAN": 0.605, "LDA": 0.604, "PBE0": 0.605, "ωB97M-V": 0.606, "Hartree–Fock": 0.607, "MP2": 0.606, "CCSD(T)": 0.606, "ZBL": 0.634, "Kr–C": 0.596, "Molière": 0.682}, "formulas'_errors_in_%_of_r²SCAN's_area": {"ZBL": 4.8, "Kr–C": -1.6, "Molière": 12.6}, "nuclear_stopping": {"Na on Pb": {"energy_in_the_laboratory_eV": 3333, "eV_Å²": {"r²SCAN": 363.0, "ZBL": 380.0}}, "Pb on Na": {"energy_in_the_laboratory_eV": 30038, "eV_Å²": {"r²SCAN": 3270.0, "ZBL": 3430.0}}}}]}, "electronic_states": {"about": "In r²SCAN. The screening is the energy as a share of the bare nuclei's repulsion. The spin is the excess of electrons with one spin over those with the other, or 2S. Where S² is well over S(S + 1), the determinant mixes several spin states, and its spin needn't be the true ground state's. Other methods' spins are given where their lowest configuration's differs. A dipole is positive if the second atom's end is. The next configuration's energy is over the lowest's, and is given only where one that was run lies within 1 eV. It has to differ in its numbers of σ, π, δ or φ electrons, or of doubly filled orbitals.", "values": [{"distance_Å": 0.25, "screening": 0.166, "electrons": "33 σ, 40 π, 16 δ, 4 φ", "spin": 1, "S²": 0.75, "highest_filled_level_eV": -2.84, "dipole_D": -5.8, "spin_in_other_methods": {"Hartree–Fock": 3}, "next_configuration_eV": 0.61, "starts_tried": 13}, {"distance_Å": 0.3, "screening": 0.128, "electrons": "33 σ, 40 π, 16 δ, 4 φ", "spin": 1, "S²": 0.75, "highest_filled_level_eV": -3.69, "dipole_D": -4.08, "starts_tried": 7}, {"distance_Å": 0.35, "screening": 0.101, "electrons": "33 σ, 40 π, 16 δ, 4 φ", "spin": 1, "S²": 0.76, "highest_filled_level_eV": -5.57, "dipole_D": -2.54, "next_configuration_eV": 0.9, "starts_tried": 6}, {"distance_Å": 0.4, "screening": 0.081, "electrons": "34 σ, 39 π, 16 δ, 4 φ", "spin": 1, "S²": 0.76, "highest_filled_level_eV": -6.1, "dipole_D": 0.46, "next_configuration_eV": 0.18, "starts_tried": 6}, {"distance_Å": 0.45, "screening": 0.0654, "electrons": "33 σ, 40 π, 16 δ, 4 φ", "spin": 1, "S²": 0.76, "highest_filled_level_eV": -6.22, "dipole_D": -1.01, "starts_tried": 6}, {"distance_Å": 0.5, "screening": 0.053, "electrons": "33 σ, 40 π, 16 δ, 4 φ", "spin": 1, "S²": 0.76, "highest_filled_level_eV": -6.26, "dipole_D": 0.25, "starts_tried": 6}, {"distance_Å": 0.6, "screening": 0.0356, "electrons": "33 σ, 40 π, 16 δ, 4 φ", "spin": 1, "S²": 0.76, "highest_filled_level_eV": -5.17, "dipole_D": 2.12, "starts_tried": 5}, {"distance_Å": 0.7, "screening": 0.0247, "electrons": "33 σ, 40 π, 16 δ, 4 φ", "spin": 1, "S²": 0.76, "highest_filled_level_eV": -4.93, "dipole_D": 2.27, "starts_tried": 6}, {"distance_Å": 0.8, "screening": 0.0178, "electrons": "33 σ, 40 π, 16 δ, 4 φ", "spin": 1, "S²": 0.76, "highest_filled_level_eV": -5.18, "dipole_D": -0.48, "starts_tried": 9}, {"distance_Å": 0.9, "screening": 0.0129, "electrons": "33 σ, 40 π, 16 δ, 4 φ", "spin": 1, "S²": 0.75, "highest_filled_level_eV": -5.31, "dipole_D": -2.79, "next_configuration_eV": 0.85, "starts_tried": 9}, {"distance_Å": 1.0, "screening": 0.0093, "electrons": "34 σ, 39 π, 16 δ, 4 φ", "spin": 1, "S²": 0.76, "highest_filled_level_eV": -4.58, "dipole_D": -4.05, "spin_in_other_methods": {"Hartree–Fock": 3, "MP2": 3}, "next_configuration_eV": 0.01, "starts_tried": 13}, {"distance_Å": 1.1, "screening": 0.00659, "electrons": "35 σ, 38 π, 16 δ, 4 φ", "spin": 3, "S²": 3.75, "highest_filled_level_eV": -4.29, "dipole_D": -0.62, "spin_in_other_methods": {"LDA": 1, "ωB97M-V": 1}, "next_configuration_eV": 0.21, "starts_tried": 13}, {"distance_Å": 1.2, "screening": 0.00468, "electrons": "35 σ, 38 π, 16 δ, 4 φ", "spin": 3, "S²": 3.75, "highest_filled_level_eV": -4.16, "dipole_D": -0.55, "next_configuration_eV": 0.35, "starts_tried": 11}, {"distance_Å": 1.3, "screening": 0.00336, "electrons": "35 σ, 38 π, 16 δ, 4 φ", "spin": 3, "S²": 3.75, "highest_filled_level_eV": -4.08, "dipole_D": -0.69, "next_configuration_eV": 0.44, "starts_tried": 11}, {"distance_Å": 1.4, "screening": 0.00243, "electrons": "35 σ, 38 π, 16 δ, 4 φ", "spin": 3, "S²": 3.75, "highest_filled_level_eV": -4.03, "dipole_D": -0.94, "next_configuration_eV": 0.5, "starts_tried": 11}, {"distance_Å": 1.5, "screening": 0.00177, "electrons": "35 σ, 38 π, 16 δ, 4 φ", "spin": 3, "S²": 3.75, "highest_filled_level_eV": -4.01, "dipole_D": -1.31, "next_configuration_eV": 0.57, "starts_tried": 11}, {"distance_Å": 1.6, "screening": 0.00129, "electrons": "35 σ, 38 π, 16 δ, 4 φ", "spin": 3, "S²": 3.75, "highest_filled_level_eV": -4.0, "dipole_D": -1.77, "next_configuration_eV": 0.67, "starts_tried": 12}, {"distance_Å": 1.8, "screening": 0.000655, "electrons": "35 σ, 38 π, 16 δ, 4 φ", "spin": 3, "S²": 3.75, "highest_filled_level_eV": -4.04, "dipole_D": -2.84, "next_configuration_eV": 0.93, "starts_tried": 12}, {"distance_Å": 2.0, "screening": 0.000272, "electrons": "35 σ, 38 π, 16 δ, 4 φ", "spin": 3, "S²": 3.76, "highest_filled_level_eV": -4.12, "dipole_D": -3.85, "starts_tried": 12}, {"distance_Å": 2.2, "screening": 3.1e-05, "electrons": "35 σ, 38 π, 16 δ, 4 φ", "spin": 3, "S²": 3.76, "highest_filled_level_eV": -4.02, "dipole_D": -4.67, "starts_tried": 12}, {"distance_Å": 2.4, "screening": -0.00012, "electrons": "35 σ, 38 π, 16 δ, 4 φ", "spin": 3, "S²": 3.76, "highest_filled_level_eV": -3.82, "dipole_D": -5.33, "next_configuration_eV": 0.82, "starts_tried": 13}, {"distance_Å": 2.6, "screening": -0.000211, "electrons": "35 σ, 38 π, 16 δ, 4 φ", "spin": 3, "S²": 3.76, "highest_filled_level_eV": -3.66, "dipole_D": -5.89, "next_configuration_eV": 0.63, "starts_tried": 13}]}, "convergence_with_the_basis": [{"distance_Å": 0.4, "r²SCAN_eV": {"double_zeta": 2658.6, "triple_zeta": 2629.3, "quadruple_zeta": 2626.5}, "triple_over_quadruple_in_%": 0.1}, {"distance_Å": 0.8, "r²SCAN_eV": {"double_zeta": 292.4, "triple_zeta": 288.6, "quadruple_zeta": 288.0}, "triple_over_quadruple_in_%": 0.2}, {"distance_Å": 1.3, "r²SCAN_eV": {"double_zeta": 33.92, "triple_zeta": 33.57, "quadruple_zeta": 33.53}, "triple_over_quadruple_in_%": 0.1}, {"distance_Å": 1.8, "r²SCAN_eV": {"double_zeta": 4.785, "triple_zeta": 4.728, "quadruple_zeta": 4.715}, "triple_over_quadruple_in_%": 0.3}], "against_VASP": {"about": "How close VASP's PAW files can come. These are other runs than those above: r²SCAN without spin and with Fermi smearing of 0.3 eV, for the pair and its atoms, so that both codes treat spin and occupations alike. The values are free energies. VASP had its PBE-made files, a cubic box of 11 Å and the stated cutoff. Its error is against PySCF with all electrons, and includes those of its frozen cores, its overlapping spheres, its cutoff and its box, and that of PySCF's basis. The box's reached 3.5% in tests with Cs, at 3 eV. VASP's error is given as a percentage only where the all-electron repulsion is over 3 eV. A null is a run that didn't converge or finish, as VASP's may not where its spheres overlap far.", "values": [{"distance_Å": 0.9, "all_electrons_eV": 187.0, "VASP_eV": {"Na and Pb at 400 eV": 19.85, "Na_pv and Pb_d at 400 eV": 80.67, "Na_sv_GW and Pb_sv_GW at 900 eV": 230.5}, "error_in_%": {"Na and Pb at 400 eV": -89.4, "Na_pv and Pb_d at 400 eV": -56.9, "Na_sv_GW and Pb_sv_GW at 900 eV": 23.2}}, {"distance_Å": 1.0, "all_electrons_eV": 120.6, "VASP_eV": {"Na and Pb at 400 eV": 17.04, "Na_pv and Pb_d at 400 eV": 49.35, "Na_sv_GW and Pb_sv_GW at 900 eV": 137.8}, "error_in_%": {"Na and Pb at 400 eV": -85.9, "Na_pv and Pb_d at 400 eV": -59.1, "Na_sv_GW and Pb_sv_GW at 900 eV": 14.2}}, {"distance_Å": 1.1, "all_electrons_eV": 77.77, "VASP_eV": {"Na and Pb at 400 eV": 14.91, "Na_pv and Pb_d at 400 eV": 33.64, "Na_sv_GW and Pb_sv_GW at 900 eV": 84.15}, "error_in_%": {"Na and Pb at 400 eV": -80.8, "Na_pv and Pb_d at 400 eV": -56.7, "Na_sv_GW and Pb_sv_GW at 900 eV": 8.2}}, {"distance_Å": 1.2, "all_electrons_eV": 50.8, "VASP_eV": {"Na and Pb at 400 eV": 13.06, "Na_pv and Pb_d at 400 eV": 25.57, "Na_sv_GW and Pb_sv_GW at 900 eV": 53.14}, "error_in_%": {"Na and Pb at 400 eV": -74.3, "Na_pv and Pb_d at 400 eV": -49.7, "Na_sv_GW and Pb_sv_GW at 900 eV": 4.6}}, {"distance_Å": 1.3, "all_electrons_eV": 33.73, "VASP_eV": {"Na and Pb at 400 eV": 11.3, "Na_pv and Pb_d at 400 eV": 20.7, "Na_sv_GW and Pb_sv_GW at 900 eV": 34.77}, "error_in_%": {"Na and Pb at 400 eV": -66.5, "Na_pv and Pb_d at 400 eV": -38.6, "Na_sv_GW and Pb_sv_GW at 900 eV": 3.1}}, {"distance_Å": 1.4, "all_electrons_eV": 22.77, "VASP_eV": {"Na and Pb at 400 eV": 9.561, "Na_pv and Pb_d at 400 eV": 16.92, "Na_sv_GW and Pb_sv_GW at 900 eV": 23.43}, "error_in_%": {"Na and Pb at 400 eV": -58.0, "Na_pv and Pb_d at 400 eV": -25.7, "Na_sv_GW and Pb_sv_GW at 900 eV": 2.9}}, {"distance_Å": 1.5, "all_electrons_eV": 15.59, "VASP_eV": {"Na and Pb at 400 eV": 7.875, "Na_pv and Pb_d at 400 eV": 13.51, "Na_sv_GW and Pb_sv_GW at 900 eV": 16.12}, "error_in_%": {"Na and Pb at 400 eV": -49.5, "Na_pv and Pb_d at 400 eV": -13.4, "Na_sv_GW and Pb_sv_GW at 900 eV": 3.4}}, {"distance_Å": 1.6, "all_electrons_eV": 10.78, "VASP_eV": {"Na and Pb at 400 eV": 6.295, "Na_pv and Pb_d at 400 eV": 10.36, "Na_sv_GW and Pb_sv_GW at 900 eV": 11.21}, "error_in_%": {"Na and Pb at 400 eV": -41.6, "Na_pv and Pb_d at 400 eV": -3.9, "Na_sv_GW and Pb_sv_GW at 900 eV": 4.0}}, {"distance_Å": 1.8, "all_electrons_eV": 5.157, "VASP_eV": {"Na and Pb at 400 eV": 3.652, "Na_pv and Pb_d at 400 eV": 5.351, "Na_sv_GW and Pb_sv_GW at 900 eV": 5.412}, "error_in_%": {"Na and Pb at 400 eV": -29.2, "Na_pv and Pb_d at 400 eV": 3.7, "Na_sv_GW and Pb_sv_GW at 900 eV": 4.9}}, {"distance_Å": 2.0, "all_electrons_eV": 2.269, "VASP_eV": {"Na and Pb at 400 eV": 1.767, "Na_pv and Pb_d at 400 eV": 2.356, "Na_sv_GW and Pb_sv_GW at 900 eV": 2.405}}, {"distance_Å": 2.2, "all_electrons_eV": 0.664, "VASP_eV": {"Na and Pb at 400 eV": 0.512, "Na_pv and Pb_d at 400 eV": 0.714, "Na_sv_GW and Pb_sv_GW at 900 eV": 0.743}}]}, "run_times": ["a free atom's levels in PySCF, in r²SCAN and then Hartree–Fock, to choose its frozen core, 2 runs (1 atoms): 3 to 9 s each on 16 vCPUs (AMD EPYC).", "all-electron runs of a free atom in PySCF: a search of its configurations in r²SCAN, and then LDA, PBE0, ωB97M-V, Hartree–Fock, MP2 and CCSD(T), 2 runs (1 atoms): 14 to 93 s each on 16 vCPUs (AMD EPYC).", "all-electron runs of the pair at each distance in PySCF: a search of its configurations in r²SCAN, and then LDA, PBE0, ωB97M-V, Hartree–Fock, MP2 and CCSD(T) (2 atoms): 3,254 s on 32 vCPUs (AMD EPYC).", "a search of the pair's configurations, in all-electron Hartree–Fock in PySCF (2 atoms): 1,623 s on 16 vCPUs (Intel Xeon).", "all-electron r²SCAN single points without spin in PySCF, of the pair and its atoms (2 atoms): 136 s on 16 vCPUs (Intel Xeon)."]}